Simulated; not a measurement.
{"formula": "ScPd4Sn", "space_group": "C2/m", "property": "orbital make-up of the electronic states", "method": {"name": "r²SCAN, with Löwdin's projections of the states", "program": "our DFT code", "known_error": "In our tests on 61 crystals, our DFT code and VASP agreed within 0.05 eV on a centre and 1 point on a share nine times in ten, but another choice of orbitals often changes a share by 10 to 60% of itself, and typically moves a centre by 0.1 eV, or by 0.3 for an early metal's d and 0.7 for a metal's p."}, "notes": ["Our DFT code projects the states on free atoms' orbitals, made orthogonal by Löwdin's method, and our own script averages over energy, so counts and shares are approximate.", "A shell's centre is the mean energy of the middle 80% of its filled states, over all its element's atoms, and its marks are the means around their 10% and 90% points. Its count includes its share of the bonds, so a formally empty shell has one too.", "Energies are from the Fermi level, and states are counted down to −12 eV, or −17 for Sc 3d, Sn 5s and Sn 5p. A shell may have gaps between its marks, so its centre is a mean and needn't be a level. Weight in a distant band can pull a mark far out, and the centre too.", "Densities of states are of both spins, and are converged to about 5%, except beside narrow peaks and in dips. Those at the Fermi level are averaged over about 0.1 eV, so beside a steep edge they take in its tail.", "The rest of the states lies in shells that aren't named, such as most elements' outer s, or in no orbital, as between the atoms. Most metals' empty p shells aren't projected on, so their neighbours' counts and shares take in part of that weight.", "The d shell of Sc is wide enough to take in part of the neighbours' states, so its weight in the filled states and at the Fermi level can be too high.", "These states are calculated without spin–orbit coupling, which would split Sn 5p."], "values": {"filled_shells": {"Sc 3d": {"electrons_per_atom": 1.7, "centre_eV": -2.72, "lower_mark_eV": -4.9, "upper_mark_eV": -0.4}, "Pd 4d": {"electrons_per_atom": 9.4, "centre_eV": -3.03, "lower_mark_eV": -4.6, "upper_mark_eV": -1.4}, "Sn 5s": {"electrons_per_atom": 1.3, "centre_eV": -8.19, "lower_mark_eV": -9.6, "upper_mark_eV": -2.1}, "Sn 5p": {"electrons_per_atom": 2.8, "centre_eV": -3.75, "lower_mark_eV": -5.7, "upper_mark_eV": -0.6}}, "states_at_the_fermi_level_per_eV_per_atom": 0.44, "mean_states_per_eV_per_atom_in_ranges_from_the_fermi_level": {"−1.5 to 0 eV": 0.68, "−0.3 to 0 eV": 0.42, "0 to 0.3 eV": 0.43, "0 to 1.5 eV": 0.41}, "shares_at_the_fermi_level_percent": {"Pd 4d": 36, "Sn 5p": 21, "Sc 3d": 16, "Sn 5s": 4, "the rest": 23}, "states_at_the_fermi_level_per_eV_per_atom_of_its_element": {"Sc 3d": 0.42, "Pd 4d": 0.24, "Sn 5s": 0.095, "Sn 5p": 0.54}}, "structure": {"cell": {"a": 9.394, "b": 3.722, "c": 6.047, "beta": 110.62}, "sites": [["Sc", "2a", 0, 0, 0], ["Pd", "4i", 0.3344, 0, 0.1674], ["Pd", "4i", 0.3398, 0, 0.672], ["Sn", "2c", 0, 0, 0.5]], "relaxed_in": "r²SCAN", "starting_structure": "a calculated one from the Alexandria database"}, "ground_state": {"method": "r²SCAN", "program": "our DFT code", "energy_above_hull_meV_per_atom": 57, "magnetic_order": "none"}, "notes_on_the_results": {"notes": ["Within 1.5 eV of the Fermi level the density of states, per eV and atom and averaged over about 0.1 eV, is highest (1.98) at the lower end of that range. Within 1.5 eV of the Fermi level it is lowest (0.37) at the upper end of that range."]}, "run_times": {"this_property": ["Our DFT code, r²SCAN single point with density of states (6 atoms, 700 k-points, 4,332-point k-mesh for the density of states): 51 s on 16 vCPUs (Intel Xeon)."]}}